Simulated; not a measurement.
{"formula": "Tl2MoSCl5", "space_group": "I4mm", "property": "band gap", "method": {"name": "HSE06, without phonons or spin–orbit coupling", "program": "dft", "known_error": "In our one test on a magnet of a 4d or 5d metal HSE06's gap was about 2 eV wider than the measured one, and in 44 magnetic insulators of 3d metals it missed by 0.7 eV on average."}, "notes": ["Whether the gap is direct is judged in the zone of the magnetic cell, which is twice as large as the crystal's primitive cell and folds its bands.", "Spin–orbit coupling, which is left out, may narrow this gap.", "In our tests on 202 insulators with thallium, it took 0.15 eV off the gap in the median, and up to 1.0.", "An atomic sphere holds only a third to three quarters of a 4d or 5d ion's spin.", "The remaining notes are on the crystal's structure and ground state.", "r²SCAN+U+rVV10 can choose the wrong magnetic order, or give one to a crystal that really has none."], "caution": "The crystal's structure or ground state is in some doubt; see the notes after the results.", "values": {"band_gap_eV": 1.84, "gap_type": "indirect", "least_direct_gap_eV": 2.11, "band_gap_with_spin_orbit_eV": null, "sizes_of_the_largest_moments_within_atomic_spheres_μB": {"Mo": 0.76, "S": 0.15}}, "structure": {"cell": {"a": 7.018, "c": 9.336}, "sites": [["Tl", "4b", 0, 0.5, 0], ["Mo", "2a", 0, 0, 0.2267], ["S", "2a", 0, 0, -0.0033], ["Cl", "2a", 0, 0, 0.4936], ["Cl", "8c", 0.2424, 0.2424, 0.2516]], "relaxed_in": "r²SCAN+U+rVV10 (U = 2.7 eV on Mo)", "starting_structure": "a calculated one from the Alexandria database"}, "ground_state": {"method": "r²SCAN+U+rVV10", "program": "dft", "energy_above_hull_meV_per_atom": 114, "band_gap_eV": 1.3, "band_gap_with_spin_orbit_eV": 1.28, "magnetic_order": "antiferromagnetic"}, "notes_on_the_results": {"notes": ["HSE06 with spin–orbit coupling isn't set up here for magnets. The change that the coupling makes in r²SCAN+U+rVV10 would leave a gap of 1.82 eV, but what it does to this partly filled shell there needn't hold in HSE06.", "The remaining notes are on the crystal's structure and ground state.", "The gap in r²SCAN+U+rVV10 may be too narrow, but a U on Mo or W can also open a gap in a crystal that is really a metal."]}, "run_times": {"this_property": ["HSE06 single point with band energies (18 atoms, 3×3×3 k-mesh, bands at 7 k-points, spin-polarised): 1.7 min on 16 vCPUs (Intel Xeon)."]}}